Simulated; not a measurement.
{"formula": "Y4PdBi", "space_group": "P2_1/m", "property": "plasma frequency and Fermi velocity", "method": {"name": "r²SCAN", "program": "The DFT code and BoltzTraP2 26.3.1", "known_error": "In our tests on 28 metals, its plasma frequencies missed the measured ones by 13% in the median and were mostly too high, most of all in the magnets Fe and FeSn, at 1.7 and 2.6 times the measured."}, "notes": ["BoltzTraP2 interpolated the bands from 3506 irreducible k-points. The sums over the Fermi surface are at 300 K, without spin–orbit coupling. The plasma frequency is Drude's, unscreened. All electrons are taken to have one mean free path λ, which isn't calculated. Correlations that make electrons heavier are left out.", "These are the figures of the magnetic order that is given, and can change much with that order."], "caution": "The crystal's structure or ground state is in some doubt; see the notes after the results.", "structure": {"cell": {"a": 6.268, "b": 6.708, "c": 8.646, "beta": 109.2}, "sites": [["Y", "2e", 0.0651, 0.25, 0.4031], ["Y", "2e", 0.1068, 0.25, 0.8889], ["Y", "4f", 0.4948, 0.0005, 0.2924], ["Pd", "2e", 0.7651, 0.25, 0.5712], ["Bi", "2e", 0.7047, 0.25, 0.0458]], "relaxed_in": "r²SCAN", "starting_structure": "a calculated one from the Alexandria database"}, "values": {"plasma_frequency_eV": 1.87, "rms_fermi_velocity_1e5_m_per_s": 2.37, "resistivity_times_mean_free_path_1e-16_ohm_m2": 36.4, "lowest_plasma_frequency_eV": 1.65, "highest_plasma_frequency_eV": 2.05, "resistivity_times_mean_free_path_along_best_axis_1e-16_ohm_m2": 30.7, "resistivity_times_mean_free_path_along_worst_axis_1e-16_ohm_m2": 44.4, "spin_polarisation_of_current_percent": 13}, "ground_state": {"method": "r²SCAN", "program": "dft", "energy_above_hull_meV_per_atom": 62, "magnetic_order": "ferromagnetic", "kind_of_order_is_decided_in_this_method": false}, "notes_on_the_results": {"notes": ["The plasma frequency is 2.05 eV at 6° from [10−1], 1.89 along b and 1.65 at 13° from [101], with a root mean square of 1.87.", "The resistivity times λ is 30.7 × 10⁻¹⁶ Ω m² at 17° from [10−1], 36.7 along b and 44.4 at 2° from [101], with a harmonic mean of 36.4.", "The mean plasma frequency is 1.41 eV for the majority spin and 1.23 eV for the minority spin, which add in squares. In these sums the two spins have 0.34 and 0.34 states per eV and atom, with root-mean-square velocities of 2.52 and 2.21 × 10⁵ m/s. With one relaxation time, the current's spin polarisation is 13%, in favour of the majority spin.", "The remaining notes are on the crystal's structure and ground state.", "The magnetic order is undecided, since the lowest states are too close to rank with confidence. DFT often gives a metal weak moments that the real one lacks, so this one's may not be real."]}, "run_times": {"this_property": ["r²SCAN single point with band energies, 15 runs (12 atoms, 270 k-points, spin-polarised): from 69 s (bands at 70 k-points) to 3.2 min (bands at 584 k-points) on 16 vCPUs, summing to 27 min.", "BoltzTraP2, band interpolation and Boltzmann transport, 4 runs (12 atoms): from 4 s (16 bands, 70 irreducible k-points) to 10 s (17 bands, 1,268 irreducible k-points) on 4 vCPUs (Intel Xeon), summing to 22 s.", "BoltzTraP2, band interpolation and Boltzmann transport (12 atoms, 17 bands, 3,506 irreducible k-points): 32 s on 32 vCPUs (AMD EPYC).", "Together these used 7.4 vCPU-hours."]}}